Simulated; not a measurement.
{"series": "Mg on Ge's site in ordered SiGe, at each charge, as a scatterer of heat", "what_changes": "the charge", "about": "These values are gathered from the members' own records, and the series may have further members that aren't given here. A pair of members is compared in the methods that have both. The methods disagree on it if two put it in opposite orders, each by more than any stated margin, and it's otherwise too close to tell if one is within that margin. Signs are counted likewise. A percentage is null where the mean size is within the margin. Agreement between methods doesn't show that they're right.", "quantities": [{"quantity": "the thermal resistivity that 1e20 defects per cm³ add at 300 K, in m K/kW", "methods_and_checks": ["Each value is from VASP's force constants in that method, our T-matrix for one defect, and phono3py's Boltzmann equation, with our own sum over the three lowest branches. HSE06 and PBEsol take part of their force constants from r²SCAN, so the three aren't independent. Scattering by free carriers is left out, and for dopants that give them the measured added resistivity is typically four times r²SCAN's. For other impurities r²SCAN's is typically off by a factor of 1.6, either way. Both missed our pass mark of 1.5. Defects nearly always lower the conductivity, so the tally of signs says little here."], "members": [{"member": "a charge of 0", "note": "It's rough in every method, for a reason that its own record gives.", "r²SCAN": 14.3, "HSE06": 13.5, "PBEsol": 15.8}, {"member": "a charge of −2", "r²SCAN": 10.8, "HSE06": 10.2, "PBEsol": 12.9}], "agreement": {"all methods": {"on_each_member's_sign": {"agree": 2, "disagree": 0}, "on_each_pair's_order": {"agree": 1, "disagree": 0}}, "HSE06 against r²SCAN": {"on_each_member's_sign": {"agree": 2, "disagree": 0}, "on_each_pair's_order": {"agree": 1, "disagree": 0}, "mean_difference": -0.7, "mean_absolute_difference_as_percent_of_the_mean_size": 5.6, "mean_absolute_difference_in_changes_between_members_as_percent_of_their_mean_size": 5.7}, "PBEsol against r²SCAN": {"on_each_member's_sign": {"agree": 2, "disagree": 0}, "on_each_pair's_order": {"agree": 1, "disagree": 0}, "mean_difference": 1.8, "mean_absolute_difference_as_percent_of_the_mean_size": 14.3, "mean_absolute_difference_in_changes_between_members_as_percent_of_their_mean_size": 17.1}}}, {"quantity": "the fall in the conductivity, as a mean over directions, at 300 K with 1e20 defects per cm³, in per cent", "methods_and_checks": ["Each value is from VASP's force constants in that method, our T-matrix for one defect, and phono3py's Boltzmann equation, with our own sum over the three lowest branches. HSE06 and PBEsol take part of their force constants from r²SCAN, so the three aren't independent. Scattering by free carriers is left out, and for dopants that give them the measured added resistivity is typically four times r²SCAN's. For other impurities r²SCAN's is typically off by a factor of 1.6, either way. Both missed our pass mark of 1.5. Defects nearly always lower the conductivity, so the tally of signs says little here."], "members": [{"member": "a charge of 0", "note": "It's rough in every method, for a reason that its own record gives.", "r²SCAN": 64.6, "HSE06": 64.3, "PBEsol": 63.0}, {"member": "a charge of −2", "r²SCAN": 57.9, "HSE06": 57.6, "PBEsol": 58.0}], "agreement": {"margin": 1.0, "all methods": {"on_each_member's_sign": {"agree": 2, "disagree": 0}, "on_each_pair's_order": {"agree": 1, "disagree": 0}}, "HSE06 against r²SCAN": {"on_each_member's_sign": {"agree": 2, "disagree": 0}, "on_each_pair's_order": {"agree": 1, "disagree": 0}, "mean_difference": -0.3, "mean_absolute_difference_as_percent_of_the_mean_size": 0.5, "mean_absolute_difference_in_changes_between_members_as_percent_of_their_mean_size": 0.0}, "PBEsol against r²SCAN": {"on_each_member's_sign": {"agree": 2, "disagree": 0}, "on_each_pair's_order": {"agree": 1, "disagree": 0}, "mean_difference": -0.75, "mean_absolute_difference_as_percent_of_the_mean_size": 1.4, "mean_absolute_difference_in_changes_between_members_as_percent_of_their_mean_size": 25.4}}}, {"quantity": "the guest's mean stiffness against being moved alone, as a change in per cent from that of the atom that it replaces", "methods_and_checks": ["Each value is from VASP's force constants in that method, our T-matrix for one defect, and phono3py's Boltzmann equation, with our own sum over the three lowest branches. HSE06 and PBEsol take part of their force constants from r²SCAN, so the three aren't independent. Scattering by free carriers is left out, and for dopants that give them the measured added resistivity is typically four times r²SCAN's. For other impurities r²SCAN's is typically off by a factor of 1.6, either way. Both missed our pass mark of 1.5."], "members": [{"member": "a charge of 0", "note": "It's rough in every method, for a reason that its own record gives.", "r²SCAN": -48.0, "HSE06": -52.0, "PBEsol": -46.0}, {"member": "a charge of −2", "r²SCAN": -29.0, "HSE06": -32.0, "PBEsol": -30.0}], "agreement": {"margin": 2.0, "all methods": {"on_each_member's_sign": {"agree": 2, "disagree": 0}, "on_each_pair's_order": {"agree": 1, "disagree": 0}}, "HSE06 against r²SCAN": {"on_each_member's_sign": {"agree": 2, "disagree": 0}, "on_each_pair's_order": {"agree": 1, "disagree": 0}, "mean_difference": -3.5, "mean_absolute_difference_as_percent_of_the_mean_size": 9.1, "mean_absolute_difference_in_changes_between_members_as_percent_of_their_mean_size": 5.3}, "PBEsol against r²SCAN": {"on_each_member's_sign": {"agree": 2, "disagree": 0}, "on_each_pair's_order": {"agree": 1, "disagree": 0}, "mean_difference": 0.5, "mean_absolute_difference_as_percent_of_the_mean_size": 3.9, "mean_absolute_difference_in_changes_between_members_as_percent_of_their_mean_size": 15.8}}}]}